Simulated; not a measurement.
{"formula": "Li3Pt2In3", "space_group": "R3m", "property": "optical response and colour of a metal", "method": {"name": "r²SCAN", "program": "dft", "known_error": "In our tests on 21 metals, its reflectance near 633 nm missed the measured one by 4 percentage points in the median, but by 19 to 28 in copper, TiN and AuAl₂, and in an earlier test by 38 in VN."}, "notes": ["The spectrum is that of independent particles, without local fields or spin–orbit coupling. The free electrons' damping isn't calculated, but taken as 0.1 eV. The transitions between bands are smeared by 0.1 eV, and their lifetimes, which would smooth peaks and dips, are left out.", "A reflectance is a flat surface's at normal incidence, and the colour is that of its mirror reflection in daylight. They and ε are means over polarisations. The film is free-standing and has that mean ε, and the sunlight is AM1.5G. The sphere is far smaller than the wavelength, and a value for a range is a mean over photon energy. The dip is the lowest clear local minimum from 390 to 750 nm, and its place is only rough.", "The lowest plasmon is taken as the first energy at which ε₁ rises through zero with an ε₂ under 2, or under 5 if that zero is sharp. The strongest peak of energy loss can lie far higher. Over 8 eV ε₁ often grazes zero, so the plasmon can be many eV wide, and another zero could have counted. Its energy hasn't been tested against measurement."], "values": {"unscreened_plasma_energy_of_free_electrons_eV": 6.63, "least_unscreened_plasma_energy_over_polarisations_eV": 6.24, "polarisation_of_plasmon_and_onset": "none, as they are those of the mean ε", "lowest_plasmon_eV": 12.7, "interband_onset_eV": null, "reflectance_percent": {"450 nm": 34, "550 nm": 59, "633 nm": 81, "650 nm": 83}, "permittivity_at_633_nm": {"ε1": -10, "ε2": 4.1}, "dip_in_reflectance": {"wavelength_nm": 440, "reflectance_percent": 33}, "interband_ε2": {"0.5 eV": 71, "0.75 eV": 53, "1 eV": 27, "1.25 eV": 12, "1.5 eV": 7.2, "2 eV": 3.4, "3 eV": 7.6, "5 eV": 5.0}, "plasmonic_quality_−ε1/ε2_at_633_nm": 2.6, "colour_CIELAB": {"L*": 82, "a*": 11, "b*": 28, "C*": 30}, "sunlight_absorbed_by_an_opaque_piece_percent": 26, "daylight_through_a_10_nm_film_percent": 59, "width_of_hyperbolic_range_eV": 0.0, "absorption_of_a_small_sphere_in_water_um2_per_um3": {"400 to 700 nm": 33, "700 to 1350 nm": 2.2}, "mean_interband_ε2_from_800_to_2500_nm": 31}, "structure": {"cell": {"a": 4.565, "c": 22.337}, "sites": [["Li", "3a", 0, 0, 0], ["Li", "3a", 0, 0, 0.1238], ["Li", "3a", 0, 0, 0.4961], ["Pt", "3a", 0, 0, 0.249], ["Pt", "3a", 0, 0, 0.7448], ["In", "3a", 0, 0, 0.3767], ["In", "3a", 0, 0, 0.6209], ["In", "3a", 0, 0, 0.8676]], "relaxed_in": "r²SCAN", "starting_structure": "a calculated one from the Alexandria database"}, "ground_state": {"method": "r²SCAN", "program": "dft", "energy_above_hull_meV_per_atom": 0, "magnetic_order": "none"}, "notes_on_the_results": {"notes": ["The free electrons' plasma energy is 6.63 eV (6.8 across c and 6.2 along c). The mean ε₁ first rises through zero at 2.70 eV, but with an ε₂ of 6.3 that is too damped to count as a plasmon. The lowest zero that is sharp, or has little loss, is the plasmon at 12.70 eV.", "Up to 8 eV, the mean ε₂ of the transitions between bands has a local peak of 11 at 3.7 eV. It is already over 1 at 0.3 eV, the lowest energy that is looked at, so no onset is given. A clear window, in which it stays under 1 just above the plasmon, is looked for only where the plasmon lies under 5 eV.", "At 633 nm, depending on the polarisation, it reflects 80% across c and 84% along c, a contrast of 3 points by the unrounded values.", "Between 0.5 and 5 eV, a small sphere of it in water absorbs with its most prominent peak at 2.31 eV, where its cross-section for each volume is 55 μm² per μm³ and ε is −4.4 + 4.3i for the polarisation that absorbs most. By 5 eV that cross-section has risen further, to 87. The sphere's plasmon needs ε₁ near −3.5 and a small ε₂.", "From 3.44 eV to 3.68 eV, ε₁ is negative for one polarisation and positive for another, and that is the widest of several such stretches. But to count as hyperbolic it has to be larger in size than ε₂ in both, and no such range is 0.05 eV wide. Within that stretch it comes nearest at 3.65 eV, where ε is −0.49 + 10i across c and 0.67 + 12i along c."]}, "run_times": {"this_property": ["r²SCAN single point with independent-particle optics (8 atoms, 500 k-points, 95 bands, k·p interpolation between the k-points): 63 s on 4 vCPUs (Intel Xeon)."]}}